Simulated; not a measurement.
{"formula": "GaH2P3O10", "space_group": "P2_1/c", "property": "electric field gradients and quadrupole couplings", "method": {"name": "r²SCAN", "program": "dft", "known_error": "In our tests on 74 crystals, 83 quadrupole couplings of various elements lay typically 10% from the measured ones, and within 25% four times in five, though small ones can be far off."}, "notes": ["The gradients are for atoms at rest. Vzz is the tensor's principal value of largest size. A coupling is the size of eQVzz/h, for the isotope's tabulated quadrupole moment Q (Stone, IAEA, INDC(NDS)-0833, 2021). A site's number counts its element's sites in the structure's order.", "Our tests had no ²H. Where water or a CH₃, NH₃ or NH₄ group turns, a measured coupling is an average, and can be far smaller.", "The remaining notes are on the crystal's structure and ground state.", "The gap in r²SCAN is typically 20 to 30% too narrow, by our tests."], "structure": {"cell": {"a": 7.316, "b": 8.697, "c": 12.389, "beta": 113.13}, "sites": [["Ga", "4e", 0.2496, 0.0679, 0.2056], ["H", "4e", 0.2505, 0.6802, 0.8882], ["H", "4e", 0.2253, 0.1373, 0.4443], ["P", "4e", 0.1421, 0.1122, 0.793], ["P", "4e", 0.2086, 0.6181, 0.478], ["P", "4e", 0.3546, 0.1081, 0.6359], ["O", "4e", 0.0121, 0.144, 0.0767], ["O", "4e", 0.0766, 0.5776, 0.7511], ["O", "4e", 0.1976, 0.2207, 0.3134], ["O", "4e", 0.205, 0.0817, 0.508], ["O", "4e", 0.2279, 0.039, 0.7062], ["O", "4e", 0.2587, 0.0275, 0.913], ["O", "4e", 0.3, 0.5828, 0.6063], ["O", "4e", 0.3245, 0.7442, 0.9565], ["O", "4e", 0.4009, 0.2258, 0.1689], ["O", "4e", 0.4669, 0.5069, 0.8383]], "relaxed_in": "r²SCAN", "starting_structure": "a measured one from the Crystallography Open Database"}, "values": {"sites": {"Ga": {"Vzz_1e21_V_per_m2": -2.29, "asymmetry": 0.65, "Vzz_axis": "towards a neighbouring O", "isotope": "69Ga", "quadrupole_coupling_size_MHz": 9.46, "highest_NQR_line_MHz": 5.06}, "H1": {"Vzz_1e21_V_per_m2": 3.54, "asymmetry": 0.1, "isotope": "2H", "quadrupole_coupling_size_MHz": 0.244, "highest_NQR_line_MHz": 0.189}, "H2": {"Vzz_1e21_V_per_m2": 3.3, "asymmetry": 0.08, "isotope": "2H", "quadrupole_coupling_size_MHz": 0.228, "highest_NQR_line_MHz": 0.175}, "P1": {"Vzz_1e21_V_per_m2": -5.4, "asymmetry": 0.56}, "P2": {"Vzz_1e21_V_per_m2": 5.82, "asymmetry": 0.68}, "P3": {"Vzz_1e21_V_per_m2": 6.16, "asymmetry": 0.57}, "O1": {"Vzz_1e21_V_per_m2": 10.1, "asymmetry": 0.19, "isotope": "17O", "quadrupole_coupling_size_MHz": 6.26, "highest_NQR_line_MHz": 1.86}, "O2": {"Vzz_1e21_V_per_m2": 9.73, "asymmetry": 0.47, "isotope": "17O", "quadrupole_coupling_size_MHz": 6.03, "highest_NQR_line_MHz": 1.74}, "O3": {"Vzz_1e21_V_per_m2": 9.49, "asymmetry": 0.58, "isotope": "17O", "quadrupole_coupling_size_MHz": 5.87, "highest_NQR_line_MHz": 1.66}, "O4": {"Vzz_1e21_V_per_m2": 13.1, "asymmetry": 0.8, "isotope": "17O", "quadrupole_coupling_size_MHz": 8.09, "highest_NQR_line_MHz": 2.21}, "O5": {"Vzz_1e21_V_per_m2": 13.8, "asymmetry": 0.37, "isotope": "17O", "quadrupole_coupling_size_MHz": 8.54, "highest_NQR_line_MHz": 2.5}, "O6": {"Vzz_1e21_V_per_m2": 13.6, "asymmetry": 0.33, "isotope": "17O", "quadrupole_coupling_size_MHz": 8.4, "highest_NQR_line_MHz": 2.47}, "O7": {"Vzz_1e21_V_per_m2": 10.2, "asymmetry": 0.25, "isotope": "17O", "quadrupole_coupling_size_MHz": 6.34, "highest_NQR_line_MHz": 1.88}, "O8": {"Vzz_1e21_V_per_m2": 13.2, "asymmetry": 0.73, "isotope": "17O", "quadrupole_coupling_size_MHz": 8.14, "highest_NQR_line_MHz": 2.25}, "O9": {"Vzz_1e21_V_per_m2": 10.3, "asymmetry": 0.33, "isotope": "17O", "quadrupole_coupling_size_MHz": 6.36, "highest_NQR_line_MHz": 1.87}, "O10": {"Vzz_1e21_V_per_m2": 10.9, "asymmetry": 0.26, "isotope": "17O", "quadrupole_coupling_size_MHz": 6.77, "highest_NQR_line_MHz": 2.0}}}, "ground_state": {"method": "r²SCAN", "program": "dft", "energy_above_hull_meV_per_atom": 0, "magnetic_order": "none"}, "notes_on_the_results": {"notes": ["By Löwdin's projections, Ga's p orbital along the axis of Vzz holds 0.42 electrons, and the two across it 0.41 each on average. These counts move charge from anions to cations, so they compare only between sites with like neighbours, and to about 0.03 electron. In our tests an imbalance of under 0.2 electron followed the gradient poorly."]}, "run_times": {"this_property": ["r²SCAN single point with electric field gradients (64 atoms, 60 k-points): 26 s on 16 vCPUs (AMD EPYC).", "r²SCAN single point (64 atoms, 60 k-points): 63 s on 16 vCPUs (AMD EPYC).", "Together these used 24 vCPU-minutes."]}}